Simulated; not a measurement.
{"formula": "C8H21NO3Se", "space_group": "P-1", "property": "spin–orbit splittings at the band edges", "method": {"name": "r²SCAN with spin–orbit coupling", "program": "dft", "known_error": "In our tests on 11 semiconductors with no atom heavier than tellurium, r²SCAN's split-off energies were typically 5% under the measured ones (in Carrier and Wei, arXiv:cond-mat/0403409), while its gaps are usually too narrow, and its spin splittings have had only one test against measurement (Sakano et al., arXiv:1205.3005)."}, "notes": ["The bands, and so the gap, were made self-consistent with spin–orbit coupling, with no atom moved.", "The crystal has an inversion, which with time reversal keeps every level twofold, so no band's spins are split.", "Coordinates of k are in the reciprocal axes of the conventional cell.", "The remaining notes are on the crystal's structure and ground state.", "In a crystal of molecules, the gap in r²SCAN+rVV10 was typically 35 to 45% narrower than by G₀W₀ in our tests."], "structure": {"cell": {"a": 7.646, "b": 8.821, "c": 8.913, "alpha": 81.64, "beta": 65.91, "gamma": 77.74}, "sites": [["C", "2i", 0.0391, 0.353, 0.3279], ["C", "2i", 0.1174, 0.6919, 0.7107], ["C", "2i", 0.2121, 0.0872, 0.3487], ["C", "2i", 0.31, 0.2341, 0.0786], ["C", "2i", 0.2983, 0.3866, 0.9776], ["C", "2i", 0.3348, 0.3219, 0.4785], ["C", "2i", 0.3784, 0.3178, 0.2975], ["C", "2i", 0.4013, 0.9755, 0.3151], ["H", "2i", 0.0055, 0.6517, 0.5388], ["H", "2i", 0.0668, 0.4699, 0.2774], ["H", "2i", 0.077, 0.6996, 0.8418], ["H", "2i", 0.1595, 0.8018, 0.6477], ["H", "2i", 0.1193, 0.0433, 0.3055], ["H", "2i", 0.1579, -0.0127, 0.8402], ["H", "2i", 0.1349, 0.1043, 0.4799], ["H", "2i", 0.1496, 0.4391, -0.0062], ["H", "2i", 0.196, 0.3944, 0.5425], ["H", "2i", 0.2288, 0.1553, 0.0605], ["H", "2i", 0.2446, 0.6008, 0.6688], ["H", "2i", 0.3341, 0.2073, 0.543], ["H", "2i", 0.3796, 0.3619, 0.8483], ["H", "2i", 0.3641, 0.8613, 0.3672], ["H", "2i", 0.3729, 0.4358, 0.2405], ["H", "2i", 0.3646, 0.4721, 1.0037], ["H", "2i", 0.4485, 0.3721, 0.4879], ["H", "2i", 0.4614, 0.1773, 0.0422], ["H", "2i", 0.4879, 0.9653, 0.184], ["H", "2i", 0.491, 0.0069, 0.3705], ["H", "2i", 0.4791, 0.7502, 0.7674], ["O", "2i", 0.1108, 0.0521, 0.7572], ["O", "2i", 0.1627, 0.7173, 0.2683], ["O", "2i", 0.2289, 0.8913, 0.9843], ["N", "2i", 0.2344, 0.2481, 0.2631], ["Se", "2i", 0.069, 0.7904, 0.1309]], "relaxed_in": "r²SCAN+rVV10", "starting_structure": "a measured one from the Crystallography Open Database"}, "values": {"r²SCAN_gap_without_the_coupling_eV": 5.05, "r²SCAN_gap_with_the_coupling_eV": 5.04, "valence_top_at": "near k = (0.42, 0.42, 0.42)", "conduction_bottom_at": "zone-boundary point k = (0.5, 0.5, 0)", "valence_spin_splitting_meV": 0, "valence_spin_splitting_coefficient_α_eV_Å": 0, "conduction_spin_splitting_meV": 0, "conduction_spin_splitting_coefficient_α_eV_Å": 0}, "ground_state": {"method": "r²SCAN+rVV10", "program": "dft", "energy_above_hull_meV_per_atom": 151, "magnetic_order": "none"}, "notes_on_the_results": {"notes": ["Without the coupling, neither edge is a threefold level that lies clear of the other bands, so no split-off energy is given.", "The remaining notes are on the crystal's structure and ground state.", "Its volume ends 6% smaller than in the measured structure from which it began. The calculation leaves out thermal and zero-point expansion."]}, "run_times": {"this_property": ["r²SCAN single point, 2 runs (68 atoms): 7 s (3×3×3 k-mesh) and 10 s (80 k-points) on 16 vCPUs (AMD EPYC).", "r²SCAN single point with band energies, 2 runs (68 atoms, 3×3×3 k-mesh): 19 s (bands at 74 k-points) and 24 s (bands at 108 k-points) on 16 vCPUs (AMD EPYC).", "r²SCAN+SOC single point with band energies (68 atoms, 3×3×3 k-mesh, with a search for the band edges over many further k-points): 55 s on 16 vCPUs (Intel Xeon).", "Together these used 31 vCPU-minutes."]}}